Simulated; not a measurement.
{"formula": "RbBiClF3", "space_group": "C2/m", "property": "spin–orbit splittings at the band edges", "method": {"name": "r²SCAN with spin–orbit coupling", "program": "dft", "known_error": "In our tests on 11 semiconductors with no atom heavier than tellurium, r²SCAN's split-off energies were typically 5% under the measured ones (in Carrier and Wei, arXiv:cond-mat/0403409), while its gaps are usually too narrow, and its spin splittings have had only one test against measurement (Sakano et al., arXiv:1205.3005)."}, "notes": ["The bands, and so the gap, were made self-consistent with spin–orbit coupling, with no atom moved.", "The crystal has an inversion, which with time reversal keeps every level twofold, so no band's spins are split.", "Coordinates of k are in the reciprocal axes of the conventional cell.", "The remaining notes are on the crystal's structure and ground state.", "Without spin–orbit coupling, the gap in r²SCAN of a compound of Pb, Bi or Po can be far wider than the real one, as it is in PbTe and Bi₂Te₃.", "With spin–orbit coupling a gap in r²SCAN is usually too narrow, so it needn't be nearer the real one than the gap without."], "values": {"r²SCAN_gap_without_the_coupling_eV": 4.62, "r²SCAN_gap_with_the_coupling_eV": 4.0, "valence_top_at": "near k = (0, 0.33, 0)", "conduction_bottom_at": "near k = (1, 0.33, 0)", "valence_spin_splitting_meV": 0, "valence_spin_splitting_coefficient_α_eV_Å": 0, "conduction_spin_splitting_meV": 0, "conduction_spin_splitting_coefficient_α_eV_Å": 0}, "structure": {"cell": {"a": 14.648, "b": 4.313, "c": 9.204, "beta": 103.71}, "sites": [["Rb", "4i", 0.1153, 0, 0.4069], ["Bi", "4i", 0.3541, 0, 0.1923], ["Cl", "4i", 0.1534, 0, 0.0673], ["F", "4i", 0.1303, 0, 0.7266], ["F", "4i", 0.3083, 0, 0.393], ["F", "4i", 0.4957, 0, 0.3178]], "relaxed_in": "r²SCAN", "starting_structure": "a calculated one from the Alexandria database"}, "ground_state": {"method": "r²SCAN", "program": "dft", "energy_above_hull_meV_per_atom": 37, "magnetic_order": "none"}, "notes_on_the_results": {"notes": ["Without the coupling, neither edge is a threefold level that lies clear of the other bands, so no split-off energy is given.", "The remaining notes are on the crystal's structure and ground state.", "The crystal's relaxation began in space group P-1 with 12 atoms in the primitive cell, and ended within 0.03 Å of the higher symmetry of space group C2/m."]}, "run_times": {"this_property": ["r²SCAN+SOC single point with band energies (12 atoms, 36 k-points, with a search for the band edges over many further k-points): 21 s on 16 vCPUs (Intel Xeon)."]}}